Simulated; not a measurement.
{"step": "EtCpH* → (EtCp)* + H*", "abbreviations": {"EtCpH": "1-ethylcyclopentadiene, C7H10", "EtCp": "ethylcyclopentadienyl, C7H9"}, "face": "NiSi(111)", "about": "Part of a network of reactions for the thermal atomic layer deposition of NiSi on itself. The slab was cut from the crystal at rev-vdW-DF2's lattice (a = 5.156, b = 3.364, c = 5.600 Å), and is 8.2 Å thick, with its lowest 57% of atoms held and Ni and Si outermost. In rev-vdW-DF2 it had the lowest surface energy, by only 1 to 3%, of 39 endings of 9 low-index faces that aren't polar, each in its smallest cell, at chemical potentials midway between those of the film's equilibria with its two neighbouring solids. In rev-vdW-DF2's tests of this slab with Cl, CO and an adatom, a finer k-mesh than the energies' moved an energy of adsorption by up to 0.01 eV (0.8%), a wider cell (where the site was the same) by 0.009 eV (0.7%), and more held layers by 0.03 eV (2.3%), where the percentages are of those energies' mean size.", "method": "Plane-wave PAW DFT in our DFT code. rev-vdW-DF2 made the structures and vibrations, from starts that learned potentials proposed, and r²SCAN+rVV10, optB88-vdW and RPBE are single points on those structures. optB88-vdW is close kin to rev-vdW-DF2, so their agreement shows little, and RPBE has no dispersion, so it binds large fragments too weakly. A star marks what is adsorbed. Each fragment is alone in its cell on a clean face, where a film that grows is crowded and rough. Energies are electronic, with no zero-point energy unless they say so. The slab is Ni42Si48, with its lowest 51 atoms held, in a cell of 1.16 nm² by 25 Å, with a dipole correction. Its k-mesh is 2×2 shifted for structures and 3×3 shifted for energies, which are extrapolated from a Gaussian smearing of 0.2 eV. Each energy had a search for lower electronic states. rev-vdW-DF2's also tested for a magnet, and the other methods have spin only where it found one. Wavenumbers are with the slab held still, so by the reduced mass the stretch of a bond to one of its atoms is too low, by up to about half where that atom is much the lighter. Reactants and products are each at their lowest found, and apart, from runs that aren't among those timed here. Free molecules and solids were relaxed in rev-vdW-DF2 too, in cells and meshes of their own, and each method has one cutoff for them and the slab. Atoms count as bonded within 1.22 times the sum of their covalent radii plus 0.1 Å, and hollows of different stacking aren't told apart.", "search": "The learned potential PET-MAD began 18 scans and 40 guesses with the bonds half made, and refined the lowest, which it also tried at 24 other places. Another learned potential climbed from 32 copies of the lowest tops. DFT tried 3 of the lowest paths, and a lower one may exist. Moves between sites and conformers are taken to be faster than the step. One calculator jumped between all these structures, which is the likely cause of any warning on its trajectory's energy.", "known_errors": ["Against 15 barriers of small molecules on Ru, Rh, Ir and NiAl, derived from measurements (three are those of functionals that match molecular beams, one of them RPBE), the mean absolute error was 0.41 eV (46% of the mean size) in rev-vdW-DF2, 0.50 (55%) in r²SCAN+rVV10, 0.35 (39%) in optB88-vdW and 0.16 (18%) in RPBE. On average rev-vdW-DF2 put the 7 from the gas 0.56 eV (77%) too low, the 5 splittings on the surface 0.29 eV (31%) too low and the 3 recombinations 0.28 eV (22%) too high. In rev-vdW-DF2, 29 differences between them of over 0.2 eV (0.87 on average) were 58% off, and 86% had the right sign. So rev-vdW-DF2 missed our pass mark (0.2 eV and 25%, with differences under 50% off and 85% right in sign). RPBE met it. Trends between faces are barely tested. No measured case had a halogen, a precursor or a large ligand, or was on Mo or a silicide.", "A random 162 steps were searched again on PET-MAD alone, about three times as hard and from another seed. In rev-vdW-DF2 its top was over 0.1 eV lower (about 14% of a typical barrier) in 24, and that much higher in 11. Only 10 of the lower ones were converged saddles that lead to the products, and those were at most 0.5 eV lower.", "As a test of the program alone, VASP made r²SCAN+rVV10 single points on the same structures for 1099 steps of smaller fragments without spin. Its barriers differed from our DFT code's by a mean 0.004 eV (0.6% of their mean size), and by at most 0.03."], "outcome": "The top is a saddle that was converged on DFT's forces, with a negative curvature along its mode. DFT relaxations from its two sides gave the structures before and after it. Those could stop at 0.05 eV/Å, so either may be a shelf and no true minimum.", "top_above_the_reactants_eV": {"rev-vdW-DF2": 0.67, "r²SCAN+rVV10": 0.68, "optB88-vdW": 0.69, "RPBE": 0.63, "range": "0.06 eV, 9% of their mean size (0.02 eV without RPBE)"}, "top_above_the_free_molecule_eV": {"rev-vdW-DF2": -1.39, "r²SCAN+rVV10": -1.67, "optB88-vdW": -1.33, "RPBE": 0.05, "range": "1.72 eV, 155% of their mean size (0.34 eV without RPBE)", "signs": "differ, but only by RPBE's"}, "reaction_energy_eV": {"rev-vdW-DF2": -0.48, "r²SCAN+rVV10": -0.61, "optB88-vdW": -0.51, "RPBE": -0.47, "range": "0.14 eV, 27% of their mean size (0.13 eV without RPBE)", "signs": "agree"}, "rates": {"about": "By transition-state theory, at kT/h over the highest in free energy of the top and the two sides, with no tunnelling, diffusion or count of equivalent paths. Where two fragments meet, a constant is per site, and is to be multiplied by both coverages. The adsorbate's atoms vibrate harmonically on a rigid slab, with imaginary modes and those under 50 cm⁻¹ raised to that, which understates the entropy of what is loosely bound.", "°C": [200, 300, 400], "forward": {"rev-vdW-DF2_zero_point_change_to_the_top_eV": -0.18, "rev-vdW-DF2_prefactor_over_the_top_at_300_°C_per_s": "1.2e+13", "log10_rate_constant_per_s": {"rev-vdW-DF2": [7.8, 8.7, 9.4], "r²SCAN+rVV10": [7.6, 8.6, 9.4], "optB88-vdW": [7.6, 8.6, 9.3], "RPBE": [8.2, 9.1, 9.8], "range": [0.6, 0.5, 0.5], "range_without_RPBE": [0.2, 0.1, 0.1]}}, "backward": {"rev-vdW-DF2_zero_point_change_to_the_top_eV": -0.06, "rev-vdW-DF2_prefactor_over_the_top_at_300_°C_per_s": "8.5e+12", "log10_rate_constant_per_s": {"rev-vdW-DF2": [1.3, 3.4, 4.8], "r²SCAN+rVV10": [-0.2, 2.1, 3.7], "optB88-vdW": [0.8, 2.9, 4.5], "RPBE": [1.9, 3.8, 5.2], "range": [2.1, 1.7, 1.5], "range_without_RPBE": [1.5, 1.3, 1.1]}}, "from_the_gas": {"about": "Of an ideal gas that is trapped at every collision, and then either leaves or takes this step, on 15 sites a nm².", "collisions_per_site_and_s_at_10_Pa": [8300.0, 7600.0, 7000.0], "log10_chance_per_collision": {"rev-vdW-DF2": [0.0, 0.0, 0.0], "r²SCAN+rVV10": [0.0, 0.0, 0.0], "optB88-vdW": [0.0, 0.0, 0.0], "RPBE": [-5.7, -5.8, -5.8], "range": [5.7, 5.8, 5.8], "range_without_RPBE": [0.0, 0.0, 0.0]}}}, "in_rev-vdW-DF2": {"apart": {"EtCpH*": "C to 1 Si (×2); C to 1 Ni (×2)", "(EtCp)*": "C to 1 Si (×3)", "H*": "H to 1 Si"}, "along_the_path": {"before": {"eV_against_the_top_on_the_structures_mesh": -0.47, "parting_C15–H16_Å": 1.11, "bonded": "C to 1 Si (×2)"}, "top": {"eV_against_the_top_on_the_structures_mesh": 0.0, "parting_C15–H16_Å": 1.52, "bonded": "C to 1 Si (×3); H to 1 Ni"}, "after": {"eV_against_the_top_on_the_structures_mesh": -0.19, "parting_C15–H16_Å": 2.27, "bonded": "C to 1 Si (×3); H to 1 Ni"}}, "at_the_top": {"bonds_to_the_slab_Å": {"C9–Si(s)": [2.04], "C11–Si(s)": [1.95], "C13–Si(s)": [1.94], "H16–Ni(s)": [1.62]}, "own_bonds_Å": {"C1–C5": 1.52, "C5–C8": 1.48, "C8–C9": 1.46, "C9–C11": 1.54, "C11–C13": 1.56, "C8–C15": 1.39, "C13–C15": 1.52}, "bader_charge_e": -1.54, "bader_charges_e": {"C1": 0.03, "C5": 0.03, "C8": -0.0, "C9": -0.49, "C11": -0.58, "C13": -0.58, "C15": -0.07}, "work_function_eV": {"clean": 4.92, "with_it": 4.13}, "d_band_centre_of_the_bonded_atoms_when_clean_eV": -2.02, "largest_move_of_a_slab_atom_Å": 0.4, "wavenumbers_cm-1": "536i 49 76 117 169 194 233 285 332 442 451 493 581 605 648 716 742 790 855 874 906 926 957 979 993 1014 1042 1049 1078 1115 1151 1171 1212 1221 1237 1271 1359 1365 1376 1448 1453 1500 2717 2913 2940 2944 2980 2998 3006 3020 3081", "structure_Å": "C1 0.00 0.00 3.97; H2 0.88 0.37 3.43; H3 0.22 -1.02 4.31; H4 -0.14 0.63 4.87; C5 -1.24 0.02 3.08; H6 -1.03 -0.60 2.17; H7 -2.09 -0.49 3.56; C8 -1.66 1.34 2.57; C9 -2.79 1.51 1.66; H10 -3.69 0.91 1.87; C11 -3.00 3.03 1.53; H12 -3.69 3.40 2.31; C13 -1.56 3.60 1.76; H14 -1.58 4.54 2.34; C15 -0.84 2.47 2.46; H16 -0.10 1.85 1.28; H17 0.05 2.64 3.08; Si(s) -2.13 0.94 -0.19; Si(s) -3.83 3.39 -0.19; Si(s) -0.73 3.88 0.03; Ni(s) 0.08 1.59 -0.31"}}, "notes": ["No barrier was sought between the gas and its adsorbed state."], "run_times": ["a search for a fragment's poses with the learned potential PET-MAD (107 atoms): 1,000 s on 16 vCPUs (AMD EPYC).", "a search for a step's saddles with the learned potential PET-MAD (107 atoms): 1,654 s on 16 vCPUs (AMD EPYC).", "rev-vdW-DF2 search for a saddle and its ends in our DFT code, with the learned potential PET-MAD choosing the steps, 2 runs (107 atoms): 592 to 753 s each on 16 vCPUs (AMD EPYC).", "rev-vdW-DF2 relaxation of a slab in our DFT code (90 atoms): 40 s on 16 vCPUs (AMD EPYC).", "rev-vdW-DF2 single point on a slab in our DFT code, with a search for lower electronic states, 3 runs (90 to 107 atoms): 27 to 363 s each on 16 vCPUs (AMD EPYC).", "r²SCAN+rVV10 single point on a slab in our DFT code, with a search for lower electronic states, 2 runs (90 to 107 atoms): 126 to 201 s each on 16 vCPUs (AMD EPYC).", "optB88-vdW single point on a slab in our DFT code, with a search for lower electronic states, 2 runs (90 to 107 atoms): 44 to 108 s each on 16 vCPUs (AMD EPYC).", "RPBE single point on a slab in our DFT code, with a search for lower electronic states, 2 runs (90 to 107 atoms): 29 to 61 s each on 16 vCPUs (AMD EPYC).", "searches for saddles and their ends with a learned potential, and not DFT (107 atoms): 27 s on one shared H100.", "rev-vdW-DF2 force constants of an adsorbate by finite differences in our DFT code, 3 runs (107 atoms): 744 to 931 s each on 16 vCPUs (AMD EPYC)."]}